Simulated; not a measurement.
{"formula": "Mn5V2O8(OH)4", "space_group": "C2/m", "property": "orbital make-up of the electronic states", "method": {"name": "r²SCAN+U (U = 1.7 eV on Mn and 1 eV on V), with Löwdin's projections of the states", "program": "our DFT code", "known_error": "In our tests on eleven compounds of Cr to Ni, VASP's U, which acts on other orbitals than our DFT code's, gave the d states 1 to 9 points more of the valence edge, in one made the lowest empty state another band's, and moved the d states' centre up by up to 0.4 eV and the anion's p down by up to 0.6 in the five where those were compared, while another choice of orbitals often changes a share by 10 to 60% of itself."}, "notes": ["Our DFT code projects the states on free atoms' orbitals, made orthogonal by Löwdin's method, and our own script averages over energy, so counts and shares are approximate.", "A shell's centre is the mean energy of the middle 80% of its filled states, over all its element's atoms, and its marks are the means around their 10% and 90% points. Its count includes its share of the bonds, so a formally empty shell has one too.", "What a shell has below the lowest energy that is counted, as in the 2s bands of N, O and F, is left out, so its count can be short.", "Energies are from the valence-band top, and states are counted down to −12 eV. A shell may have gaps between its marks, so its centre is a mean and needn't be a level. Weight in a distant band can pull a mark far out, and the centre too.", "The U lowers the filled states of the shell that it acts on and raises the empty ones, so these figures depend on its size.", "The shares of the highest filled and the lowest empty state are means over any states that are degenerate with them. Those within 0.3 eV can differ, since a flatter band nearby can outweigh that state.", "The rest of the states lies in shells that aren't named, such as most elements' outer s, or in no orbital, as between the atoms. Most metals' empty p shells aren't projected on, so their neighbours' counts and shares take in part of that weight.", "The remaining notes are on the crystal's structure and ground state.", "In our tests on oxides of divalent Mn or Ni, the gap in r²SCAN with a U was mostly too narrow, by up to 1.8 eV.", "r²SCAN+U can choose the wrong magnetic order, or give one to a crystal that really has none."], "structure": {"cell": {"a": 9.624, "b": 9.55, "c": 5.363, "beta": 97.79}, "sites": [["Mn", "2a", 0, 0, 0], ["Mn", "4g", 0, 0.3486, 0], ["Mn", "4h", 0, 0.1833, 0.5], ["V", "4i", 0.3101, 0, 0.4492], ["O", "4i", 0.1272, 0, 0.3859], ["O", "4i", 0.3763, 0, 0.1656], ["O", "8j", 0.1074, 0.1754, 0.8646], ["O", "8j", 0.1332, 0.3545, 0.3761], ["H", "8j", 0.206, 0.1726, 0.8459]], "relaxed_in": "r²SCAN+U (U = 1.7 eV on Mn and 1 eV on V)", "starting_structure": "a calculated one from the Materials Project"}, "values": {"filled_shells": {"Mn 3d": {"electrons_per_atom": 5.1, "centre_eV": -2.78, "lower_mark_eV": -5.3, "upper_mark_eV": -0.7}, "V 3d": {"electrons_per_atom": 2.9, "centre_eV": -4.78, "lower_mark_eV": -5.9, "upper_mark_eV": -1.9}, "O 2p": {"electrons_per_atom": 5.0, "centre_eV": -4.23, "lower_mark_eV": -6.6, "upper_mark_eV": -2.0}, "H 1s": {"electrons_per_atom": 0.3, "centre_eV": -7.54, "lower_mark_eV": -8.3, "upper_mark_eV": -4.9}}, "shares_within_0.3_eV_of_the_valence_band_top_percent": {"Mn 3d": 52, "O 2p": 41, "V 3d": 4, "the rest": 3}, "shares_within_0.3_eV_of_the_conduction_band_bottom_percent": {"V 3d": 68, "O 2p": 22, "Mn 3d": 5, "the rest": 5}, "shares_of_the_highest_filled_state_percent": {"Mn 3d": 51, "O 2p": 43, "V 3d": 3, "the rest": 3}, "shares_of_the_lowest_empty_state_percent": {"V 3d": 69, "O 2p": 20, "Mn 3d": 6, "H 1s": 1, "the rest": 5}}, "ground_state": {"method": "r²SCAN+U", "program": "our DFT code", "energy_above_hull_meV_per_atom": 0, "magnetic_order": "antiferromagnetic"}, "run_times": {"this_property": ["Our DFT code, r²SCAN+U single point with density of states (46 atoms, 60 k-points, 495-point k-mesh for the density of states, spin-polarised): 9.7 min on 16 vCPUs (Intel Xeon)."]}}